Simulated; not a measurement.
{"formula": "Ba3Ir(CN)3", "space_group": "P6_3/m", "property": "point defect", "of": {"defect": "Si on N's site"}, "method": {"name": "HSE06 supercell at one k-point, with the atoms held where r²SCAN left them after a search in PBEsol, and corrected for its size", "program": "VASP 6.6.1, with our DFT code for the band gap and the permittivities, and pydefect 0.10.1 for the correction", "known_error": "Only two deep acceptors' levels were checked, which were 0.06 and 0.13 eV deeper than measured."}, "notes": ["Charges from +1 to −1 were calculated, in a supercell of 60 atoms whose images lie 10.9 Å apart. There, at one mean-value k-point, away from Γ, VASP relaxed ten defect structures with PBEsol, and then, with r²SCAN, the best at each charge that the defect held. A relaxation stops, often at its first step in the second functional, once it is predicted to gain under 4 meV more in the first or 8 meV in the second, and that gain is counted. One that runs out of steps may have up to 50 meV left. The size correction (after Kumagai and Oba) uses a static permittivity of 11.6 to 14.3 by axis.", "Only the nearest neighbours are listed, so longer bonds may be left out."], "caution": "Some of these results are doubtful; see the notes after them.", "values": {"host_band_gap_eV": 1.14, "stable_charges": [0, -1], "transition_levels": [{"charges": "0/-1", "above_valence_band_eV": null, "below_conduction_band_eV": null}]}, "structure": {"cell": {"a": 9.267, "c": 5.793}, "sites": [["Ba", "6h", 0.3757, 0.0715, 0.25], ["Ir", "2c", "1/3", "2/3", 0.25], ["C", "6h", 0.1477, 0.6994, 0.25], ["N", "6h", 0.0303, 0.7262, 0.25]], "relaxed_in": "r²SCAN", "starting_structure": "a calculated one from the Materials Project"}, "ground_state": {"method": "r²SCAN", "program": "our DFT code", "energy_above_hull_meV_per_atom": 0, "magnetic_order": "none"}, "notes_on_the_results": {"notes": ["VASP then ran HSE06 on two of the defect's structures and on the perfect cell, with the atoms held. Those are the states that were stable in r²SCAN or might become so, and the hybrid hasn't tested any other charge. The valence-band top is the perfect cell's highest level, moved by r²SCAN's step from its k-point to the true top, and the gap of 1.1 eV is HSE06's by our DFT code. These values leave out spin–orbit coupling, which hardly changes the ground state's gap.", "A carrier is widely spread in the hybrid. In so small a cell its exchange with itself and the size correction then make its level too deep, so that isn't settled. In our tests such acceptors came out 0.15 to 0.35 eV deeper than measured.", "As the Fermi level rises through the gap, the defect's charge goes from 0 to −1. (0/−1) isn't settled, and came out 0.41 eV above the valence-band top and 0.73 eV below the conduction-band bottom. No positive state was found to be stable in the gap.", "Counting from the valence-band top, the study from r²SCAN's energies, in the same gap, has (0/−1) not settled.", "At a charge of −1, it has 1 C at 1.74 Å, where N had 1 C at 1.23 Å, and lies 0.8 Å off the site. At a charge of 0, with one unpaired electron and 37% of the atoms' spin on one Si and one C, it has 1 C at 1.75 Å, where N had 1 C at 1.23 Å, and lies 0.8 Å off the site.", "At a charge of 0 a carrier has a wide orbital, which in so small a cell gains up to 0.10 eV too much by exchange with itself, so it may be bound that much less. At a charge of 0 the structure wasn't relaxed in the hybrid, and may spread the hole too far in so polar a crystal, so its level may be deeper.", "The remaining notes are on the crystal's structure and ground state.", "At its size, the gap in r²SCAN is typically 20 to 40% too narrow, by our tests, and can be under half the real one."]}, "run_times": {"this_property": ["Our DFT code, r²SCAN single point (20 atoms, 36 k-points): 18 s on 4 vCPUs (AMD EPYC).", "Our DFT code, HSE06 single point with band energies (20 atoms, 45 k-points, bands at 2 k-points): 2.6 min on 16 vCPUs (AMD EPYC).", "Our DFT code, HSE06 single point (20 atoms, 45 k-points): 1.8 min on 16 vCPUs (AMD EPYC).", "Our DFT code, r²SCAN single point with band energies (20 atoms, 80 k-points, bands at 4 k-points): 19 s on 4 vCPUs (AMD EPYC).", "Our DFT code, r²SCAN DFPT Γ-point phonons, permittivity and Born charges with their ground state (20 atoms, 96 k-points, further k-points of its own for the field's response): 99 s on 16 vCPUs (AMD EPYC).", "pydefect, finite-size charge corrections, 13 runs: 2 to 3 s each on 4 vCPUs (AMD EPYC), summing to 28 s.", "Its runs, timed or not, include those on the perfect crystal, and the semilocal search for the defect's structures."]}}